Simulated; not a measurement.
{"material": "amorphous C₂₈N₂₇Si₂₆B₁₉ at 2.899 g/cm³", "family": "covalent amorphous films", "design": {"base": "Si", "second": "N", "second_percent": 27, "third": "C", "third_percent": 28, "fourth": "B", "fourth_percent": 19, "packing": 98}, "nominal_atomic_percent": {"B": 19.0, "C": 28.0, "N": 27.0, "Si": 26.0}, "method": "One cell of this glass, which learned potentials quenched from the melt and DFT then relaxed. One cell's values scatter about the glass's. Springs hindered gas molecules from forming while it was hot, and where there is Si they also hinder any O from bonding to C or H. The density is an input. So fast a quench leaves far more dangling bonds than a real film has, and the composition may really crystallise or unmix. VASP then calculated the cells in r²SCAN+rVV10 at one k-point, without spin. A cell counts as relaxed if no force is over 0.15 eV/Å. A learned potential proposes how the ions follow a strain or a field, and directions in which it slides are pinned. That can leave one cell's modulus a fifth too high. The moduli are Voigt's averages, an upper bound. Neighbours are counted within 0.4 Å of the sum of their covalent radii but not across four-membered rings, and their means are over the atoms other than hydrogen. The mean bond length averages each kind of bond's median, and leaves out bonds to hydrogen. The formation energy is from the elements' crystals and molecules, whose runs had their own cutoff and k-meshes, with no correction. The electrons' responses are plain r²SCAN's. The spectrum is of independent electrons on a finer mesh, with the empty bands raised by HSE06's shift. The index is at 633 nm, from ε∞ in a finite field, with that spectrum's dispersion. A defect's absorption can pull a cell's index below √ε∞.", "check_against_measurements": {"summary": "Against measurements on deposited films, at their measured densities, this method's mean error, and its root-mean-square error in a change, were: Young's modulus 15% high and 31% (9 cases, and 4 with no value); index 31% high and 76% (10 cases, and 7 with no value); dielectric constant κ 4% low and 23% (13 cases, and 1 with no value). Over amorphous materials of all sorts, they were 1% high and 2% for 50 bond lengths, and 1% high and 13% for 53 coordination numbers. The index did no better than predicting no change. No formation energy or thermal conductivity was compared.", "properties": {"Young's modulus": {"bar": "missed, with an error in a change of 31%, against a bar of 22% and 143% for predicting no change", "least_change_taken_as_resolved": "37%"}, "dielectric constant κ": {"bar": "missed, with an error in a change of 23%, against a bar of 15% and 40% for predicting no change", "least_change_taken_as_resolved": "27%"}, "mean bond length": {"bar": "missed, with an error in a change of 2.7% among films, against a bar of 2% and 22% for predicting no change", "least_change_taken_as_resolved": "4%"}, "mean coordination number": {"bar": "missed, with an error in a change of 13% (15% among films), against a bar of 10% and 69% for predicting no change", "least_change_taken_as_resolved": "17%"}}, "failed": {"refractive index": "an error in a change of 76%, against a bar of 3.5% and 18% for predicting no change"}}, "atoms_in_the_cell": {"B": 19, "C": 28, "N": 27, "Si": 26}, "density_g_per_cm3": 2.899, "youngs_modulus_gpa": 304.541, "mean_coordination": 3.6, "mean_bond_length_angstrom": 1.693, "formation_energy_ev_per_atom": -0.308, "pressure_gpa": 2.967, "bulk_modulus_gpa": 204.473, "shear_modulus_gpa": 121.644, "hse06_gap_between_levels_at_gamma_ev": 0.73, "failures": ["It gave no response to a field. Its gap in r²SCAN is under 0.25 eV, which is too narrow for a finite field."], "structure_from_the_learned_potential": {"cubic_cell_side_angstrom": 9.814, "positions_angstrom": {"B": [[7.815, 3.858, 8.135], [8.462, 4.685, 2.308], [2.653, 8.709, 1.103], [5.61, 1.823, 1.045], [3.71, 1.473, 9.187], [1.277, 9.349, 3.121], [3.464, 3.434, 9.04], [5.574, 6.911, 3.447], [2.783, 2.428, 1.351], [9.275, 5.675, 6.642], [1.533, 4.681, 7.519], [9.481, 1.691, 7.279], [6.968, 5.25, 4.657], [8.036, 8.755, 5.419], [9.466, 0.646, 5.053], [2.105, 6.759, 9.081], [6.917, 1.434, 5.156], [7.97, 3.148, 4.496], [8.707, 9.009, 8.178]], "C": [[5.783, 6.322, 4.886], [8.909, 8.25, 4.137], [6.89, 2.235, 3.758], [1.492, 8.177, 2.032], [8.428, 6.291, 7.77], [0.23, 6.487, 5.595], [2.546, 9.718, 4.162], [9.807, 9.484, 3.935], [7.769, 5.371, 8.518], [0.13, 7.15, 4.399], [9.473, 4.102, 1.533], [0.144, 4.276, 6.948], [2.32, 6.028, 7.666], [3.469, 0.157, 1.734], [9.72, 2.316, 8.765], [0.6, 1.543, 5.978], [7.692, 0.426, 8.598], [8.045, 0.45, 5.722], [7.259, 5.195, 3.067], [3.931, 1.414, 0.966], [2.867, 8.091, 9.455], [8.432, 0.557, 7.273], [8.2, 7.72, 7.581], [6.649, 6.485, 2.494], [9.097, 3.22, 7.704], [2.478, 0.659, 2.888], [1.957, 2.123, 2.607], [7.358, 4.134, 5.569]], "N": [[2.39, 3.497, 7.8], [2.333, 0.954, 8.806], [4.545, 7.818, 3.099], [5.825, 3.355, 1.315], [9.336, 3.099, 4.074], [7.404, 7.927, 6.444], [6.864, 5.62, 9.545], [0.133, 9.108, 9.231], [4.819, 0.333, 8.325], [8.408, 7.687, 1.124], [4.482, 4.383, 6.44], [2.917, 6.826, 4.831], [4.877, 8.937, 5.699], [2.211, 3.782, 5.03], [2.001, 5.215, 2.599], [2.308, 3.47, 0.382], [5.583, 8.178, 0.457], [6.486, 3.189, 8.403], [1.888, 8.809, 6.786], [8.782, 1.307, 1.645], [4.312, 4.665, 9.153], [4.365, 4.178, 3.618], [5.946, 1.8, 6.192], [5.017, 7.107, 7.709], [3.39, 1.458, 6.213], [6.675, 9.336, 2.644], [1.022, 6.3, 0.116]], "Si": [[4.111, 5.643, 7.802], [1.194, 4.862, 1.077], [7.088, 1.141, 2.273], [1.591, 2.419, 8.904], [4.278, 5.362, 4.875], [3.763, 8.437, 4.46], [5.792, 7.55, 6.227], [9.806, 2.535, 2.456], [3.17, 3.113, 6.287], [0.223, 7.782, 0.717], [2.681, 3.78, 3.371], [6.094, 3.436, 6.616], [1.644, 6.796, 3.307], [1.814, 7.11, 6.256], [9.006, 0.974, 9.766], [5.084, 8.971, 1.965], [1.751, 9.23, 8.479], [7.774, 8.02, 2.722], [5.964, 3.692, 2.982], [6.838, 6.99, 0.738], [1.999, 0.47, 5.793], [0.581, 3.273, 5.428], [6.201, 1.271, 9.034], [4.618, 8.377, 8.882], [5.846, 4.234, 9.72], [4.793, 0.613, 6.572]]}}, "structure_relaxed_by_dft": {"cubic_cell_side_angstrom": 9.814, "positions_angstrom": {"B": [[7.838, 3.855, 8.196], [8.46, 4.681, 2.307], [2.662, 8.698, 1.091], [5.579, 1.829, 1.045], [3.717, 1.422, 9.185], [1.3, 9.357, 3.134], [3.438, 3.467, 9.041], [5.556, 6.912, 3.439], [2.793, 2.42, 1.341], [9.235, 5.693, 6.662], [1.516, 4.7, 7.504], [9.486, 1.665, 7.261], [6.982, 5.28, 4.657], [8.066, 8.765, 5.392], [9.451, 0.631, 5.045], [2.119, 6.739, 9.063], [6.92, 1.422, 5.132], [7.969, 3.15, 4.504], [8.708, 9.002, 8.234]], "C": [[5.796, 6.337, 4.876], [8.89, 8.212, 4.115], [6.901, 2.235, 3.749], [1.502, 8.178, 2.037], [8.411, 6.303, 7.815], [0.248, 6.481, 5.621], [2.579, 9.701, 4.17], [9.786, 9.506, 3.952], [7.777, 5.367, 8.574], [0.153, 7.155, 4.433], [9.464, 4.08, 1.518], [0.111, 4.307, 6.953], [2.321, 6.029, 7.665], [3.458, 0.139, 1.715], [9.731, 2.28, 8.732], [0.585, 1.55, 5.958], [7.682, 0.423, 8.567], [8.003, 0.453, 5.724], [7.258, 5.204, 3.07], [3.945, 1.411, 0.951], [2.862, 8.078, 9.441], [8.386, 0.566, 7.264], [8.174, 7.724, 7.646], [6.607, 6.469, 2.48], [9.087, 3.22, 7.7], [2.444, 0.647, 2.873], [1.978, 2.127, 2.609], [7.348, 4.148, 5.54]], "N": [[2.373, 3.517, 7.791], [2.335, 0.935, 8.841], [4.55, 7.834, 3.082], [5.83, 3.349, 1.318], [9.323, 3.159, 4.066], [7.465, 7.916, 6.454], [6.833, 5.616, 9.556], [0.14, 9.105, 9.247], [4.801, 0.35, 8.326], [8.418, 7.619, 1.123], [4.486, 4.388, 6.447], [2.968, 6.821, 4.839], [4.922, 8.938, 5.718], [2.211, 3.817, 5.048], [1.985, 5.227, 2.607], [2.312, 3.457, 0.379], [5.592, 8.2, 0.443], [6.487, 3.181, 8.396], [1.871, 8.792, 6.785], [8.773, 1.3, 1.616], [4.296, 4.682, 9.165], [4.37, 4.203, 3.621], [5.937, 1.811, 6.157], [5.038, 7.104, 7.712], [3.377, 1.462, 6.216], [6.689, 9.335, 2.632], [1.031, 6.279, 0.096]], "Si": [[4.101, 5.654, 7.805], [1.188, 4.85, 1.074], [7.1, 1.143, 2.274], [1.597, 2.405, 8.879], [4.291, 5.382, 4.886], [3.801, 8.466, 4.463], [5.832, 7.543, 6.233], [0.01, 2.515, 2.466], [3.164, 3.118, 6.288], [0.241, 7.756, 0.741], [2.681, 3.802, 3.384], [6.106, 3.442, 6.594], [1.672, 6.823, 3.312], [1.848, 7.095, 6.248], [9.026, 0.969, 9.758], [5.1, 8.997, 1.958], [1.762, 9.22, 8.474], [7.768, 7.997, 2.722], [5.962, 3.698, 2.986], [6.818, 6.992, 0.737], [1.974, 0.456, 5.772], [0.564, 3.288, 5.429], [6.201, 1.299, 9.033], [4.604, 8.377, 8.883], [5.817, 4.223, 9.724], [4.791, 0.627, 6.559]]}}, "run_times": ["melt and quenches on learned NEPs in LAMMPS, and an anneal on PET-MAD-S 1.6, 6 runs (100 atoms): 6,763 to 7,743 s each on 4 vCPUs (AMD EPYC).", "r²SCAN+rVV10 relaxation in VASP, 6 runs (100 atoms): 355 to 1,908 s each on 16 vCPUs (AMD EPYC, Intel Xeon).", "r²SCAN response to a field in VASP, 3 runs (100 atoms): 515 to 1,527 s each on 16 vCPUs (AMD EPYC, Intel Xeon).", "r²SCAN+rVV10 force constants in VASP, 2 runs (100 atoms): 612 to 2,562 s each on 16 vCPUs (AMD EPYC).", "r²SCAN+rVV10 elastic constants in VASP, 5 runs (100 atoms): 441 to 1,913 s each on 16 vCPUs (AMD EPYC, Intel Xeon).", "HSE06 levels in VASP, 4 runs (100 atoms): 92 to 521 s each on 16 vCPUs (AMD EPYC).", "r²SCAN optical spectrum in VASP, 4 runs (100 atoms): 211 to 858 s each on 16 vCPUs (AMD EPYC, Intel Xeon).", "r²SCAN+rVV10 force constants in VASP, with no result: 537 s on 16 vCPUs (AMD EPYC).", "r²SCAN response to a field in VASP, with no result: 67 s on 16 vCPUs (AMD EPYC)."]}